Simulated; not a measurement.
{"material": "amorphous SnO₂", "defect": "interstitial Ag", "method": "These results are calculated by density functional theory, in the hybrid HSE06 unless a key names another functional. The film is modelled by 6 periodic cells, with no surface, which were chosen from 8 for a low energy and a wide gap. First the learned potential PET-MAD-S 1.6 quenched them from the melt at about 60 K/ps, with springs to keep hot anions from pairing. r²SCAN then aged each by keeping whichever of over 100 local disturbances lowered it, and r²SCAN+rVV10 relaxed it to zero stress. Plain r²SCAN then relaxed its atoms once more. Each site is a random hollow of a cell. The film only relaxes about the defect, and isn't melted or annealed with it, so an impurity that was there during growth may be bonded otherwise. The search can move the defect by a bond or more, and to another place at each charge. Our plane-wave PAW DFT code relaxed each charge at fixed volume and spin, first in r²SCAN (500 eV) from distorted starts and from the neighbouring charges' structures, and then in HSE06 (450 eV) from the best of those, at the k-point (¼, ¼, ¼), with Γ too for the band edges. Spin–orbit coupling and zero-point motion are left out. Charged cells have Kumagai and Oba's correction, and vertical levels that of Gake et al., both in our own code, with the film's dielectric constants from perturbation theory in r²SCAN, at Γ in one to three of its cells.", "known_error": "In our tests, mostly on vacancies, H and main-group guests in oxides and nitrides, a site's thermodynamic level in HSE06 moved by 0.05 eV in VASP at the same structures (root mean square), by 0.2 in a cell four times as large, and by 0.2 with 60% more starts, which moved a mean of six sites by 0.1. Most hardly moved, and a few by 1 eV or more. Those starts moved HSE06's vertical levels by 0.4 eV, and formation energies in both HSE06 and r²SCAN by 0.2, apart from two sites in Si₃N₄. Where we compared them, HSE06's gaps of such cells lay from about 1.5 eV under measured ones (SiO₂ and AlN) to about 1 over (Nb₂O₅), so whether a level near an edge is in a real film's gap isn't settled.", "check_against_measurements": "In HSE06, eleven vertical levels in amorphous oxides were 0.9 eV from measured absorption, photoemission and detrapping energies (root mean square), which misses our bar of 0.6, though an absorption also has the attraction that these leave out. The error in a change was 1.2 eV, against 2.1 for predicting none. HSE06's thermodynamic levels in two silicate glasses failed against redox potentials in melts: under 80% of pairs were in order, and changes were worse than predicting none. A melt compensates each charge and these cells don't, and the errors follow the defect's charge, by about 1 eV for each unit.", "definitions": "A level is the Fermi level at which two relaxed charges are equal in energy, whatever barrier lies between them. A vertical level keeps the atoms of its first charge, and has no attraction between electron and hole. Each method's edges are its own highest filled and lowest empty levels of the same cell with nothing added. They can be tail states, and they and the film's own traps can lie on the miscoordinated atoms that a fast quench leaves. U is the level at which a charge gains an electron less that at which it loses one. It is given only at sites where every carrier is on or beside the defect, and the spin on the Ag changes in both steps with no bond between anions made or broken, so its mean needn't be the difference of the mean levels. A carrier counts as spread if under about half of it lies in a sphere of 15 atoms' volume. So small a cell can't hold a shallow, hydrogen-like state. A state with no unpaired electron is spin-restricted. Each method has its own state of each charge, which is the lowest that it found, except that one with a spread carrier has to be 0.7 eV lower to count, and one with a carrier trapped elsewhere 0.5 eV. Charges that weren't tried can be lower, as the film itself can trap further carriers. A bond is any contact within 0.45 Å of the covalent radii's sum that no third atom bridges at over 80°. Formation energies have the Fermi level at the method's own valence edge, and exchange atoms with fcc Ag. They leave out what the glass itself gained, where undoing the defect shows a gain. If the Ag held all the change, its formal valence would be the charge. An atom's spin or share is that in its Voronoi cell.", "charges_tried": ["+3", "+2", "+1", "0", "−1"], "site": "6 of 6", "place_angstrom": [7.16, 6.27, 9.44], "the_host_cells_atoms_by_number_of_bonds_in_r2scan": {"O": {"2": 8, "3": 61, "4": 1}, "Sn": {"5": 7, "6": 28}}, "structure_before_relaxing_made_from_the_r2scan_host": {"lattice_angstrom": [[11.036, -0.02, -0.331], [-0.02, 10.767, -0.171], [-0.331, -0.171, 11.378]], "positions_angstrom": {"O1": [4.85, 9.28, 6.89], "O2": [3.89, 9.91, 4.09], "O3": [2.71, 6.24, 3.47], "O4": [9.47, 9.41, 8.02], "O5": [6.16, 4.84, 8.57], "O6": [8.44, 7.43, 4.58], "O7": [1.76, 2.31, 2.91], "O8": [10.11, 1.2, 3.82], "O9": [5.57, 9.32, 1.49], "O10": [2.18, 9.19, 8.8], "O11": [1.41, 1.11, 9.73], "O12": [7.77, 2.54, 9.96], "O13": [6.33, 2.31, 7.04], "O14": [0.44, 9.58, 10.88], "O15": [3.7, 8.34, 10.75], "O16": [6.9, 0.8, 0.77], "O17": [3.95, 3.95, 4.07], "O18": [7.13, 0.04, 8.0], "O19": [1.82, 6.3, 9.83], "O20": [2.27, 10.71, 1.93], "O21": [5.94, 9.47, 9.78], "O22": [2.13, 7.87, 5.91], "O23": [10.85, 1.7, 0.72], "O24": [-0.2, 7.07, 3.4], "O25": [8.54, 2.58, 1.86], "O26": [10.04, 9.32, 5.06], "O27": [0.37, 2.41, 6.87], "O28": [5.15, 2.22, 10.38], "O29": [0.41, 4.64, 2.21], "O30": [4.96, 6.5, 1.28], "O31": [3.71, 0.07, 11.08], "O32": [8.27, 8.08, 1.56], "O33": [3.18, 2.52, 0.39], "O34": [0.71, 10.38, 7.2], "O35": [2.19, 5.55, 7.22], "O36": [7.56, 7.76, 10.46], "O37": [3.95, 7.14, 8.32], "O38": [6.51, 0.27, 5.11], "O39": [2.63, 3.28, 8.81], "O40": [7.45, 5.03, 0.3], "O41": [5.82, 8.35, 4.37], "O42": [4.09, 4.14, 6.58], "O43": [0.75, 4.85, 5.16], "O44": [4.21, 1.64, 5.51], "O45": [4.13, 0.46, 8.41], "O46": [6.8, 5.04, 5.98], "O47": [0.28, 3.77, 10.74], "O48": [0.1, 4.55, 8.33], "O49": [8.9, 5.67, 9.53], "O50": [8.75, 3.62, 7.44], "O51": [8.96, 1.18, 6.1], "O52": [8.42, 10.25, 10.65], "O53": [2.62, 5.11, 1.09], "O54": [7.68, 7.57, 7.45], "O55": [9.31, 3.83, 4.5], "O56": [1.39, 0.34, 4.61], "O57": [9.99, 1.33, 8.86], "O58": [6.19, 5.39, 3.31], "O59": [2.34, 7.82, 1.09], "O60": [9.43, 5.92, 6.42], "O61": [4.3, 4.95, 10.26], "O62": [8.78, 5.51, 2.22], "O63": [4.53, 6.48, 5.41], "O64": [-0.05, 7.38, 8.27], "O65": [10.6, 9.62, 1.99], "O66": [6.87, 2.84, 3.99], "O67": [7.91, 10.31, 2.98], "O68": [4.86, 1.07, 2.82], "O69": [10.82, 6.63, 0.1], "O70": [5.52, 3.57, 1.5], "Sn71": [4.28, 5.11, 2.45], "Sn72": [-0.12, 5.76, 9.91], "Sn73": [5.42, 0.49, 6.83], "Sn74": [8.78, 6.56, 0.27], "Sn75": [3.81, 5.01, 8.33], "Sn76": [3.31, 1.68, 9.77], "Sn77": [8.8, 1.57, 0.14], "Sn78": [7.35, 4.09, 2.28], "Sn79": [3.29, 6.45, 11.25], "Sn80": [0.55, 2.72, 8.95], "Sn81": [5.83, 10.04, 3.29], "Sn82": [1.43, 3.25, 1.09], "Sn83": [8.2, 1.77, 7.95], "Sn84": [-0.12, 0.58, 5.96], "Sn85": [6.14, 3.91, 10.3], "Sn86": [9.55, 7.96, 6.49], "Sn87": [3.93, 8.38, 5.34], "Sn88": [5.52, 3.35, 5.45], "Sn89": [7.88, 5.45, 7.72], "Sn90": [11.24, 10.25, 8.74], "Sn91": [9.36, 8.68, 3.19], "Sn92": [6.6, 6.61, 4.8], "Sn93": [8.15, 1.3, 4.24], "Sn94": [7.17, 9.48, 0.36], "Sn95": [10.37, 4.1, 6.19], "Sn96": [4.18, 9.2, 8.94], "Sn97": [2.78, 5.3, 5.3], "Sn98": [0.42, 0.61, 2.7], "Sn99": [1.91, 7.44, 7.88], "Sn100": [3.13, 1.02, 3.88], "Sn101": [5.05, 1.63, 0.93], "Sn102": [2.59, 9.67, 0.28], "Sn103": [7.71, 9.14, 8.89], "Sn104": [1.22, 6.54, 2.03], "Sn105": [10.31, 5.11, 3.42], "Ag106": [7.16, 6.27, 9.44]}}, "gap_in_hse06_ev": 2.37, "gap_in_r2scan_ev": 1.29, "levels": [{"charges": "+3/+2", "above_valence_edge_in_hse06_ev": 1.55, "below_conduction_edge_in_hse06_ev": 0.82, "above_valence_edge_in_r2scan_ev": 0.35}, {"charges": "+2/+1", "above_valence_edge_in_hse06_ev": 1.3, "below_conduction_edge_in_hse06_ev": 1.07, "above_valence_edge_in_r2scan_ev": 0.63}, {"charges": "+1/0", "above_valence_edge_in_hse06_ev": null, "below_conduction_edge_in_hse06_ev": null, "notes_on_hse06": ["Here there is no value, as a carrier is spread over the cell at charge 0."]}, {"charges": "0/−1", "above_valence_edge_in_hse06_ev": null, "below_conduction_edge_in_hse06_ev": null, "notes_on_hse06": ["Here there is no value, as a carrier is spread over the cell at charge 0 and −1."]}, {"charges": "+3/+1", "above_valence_edge_in_hse06_ev": 1.43, "below_conduction_edge_in_hse06_ev": 0.95, "above_valence_edge_in_r2scan_ev": 0.49}], "vertical_levels": [{"from_charge": "+2", "to_charge": "+3", "above_valence_edge_in_hse06_ev": -0.6, "below_conduction_edge_in_hse06_ev": 2.97, "notes_on_hse06": ["Here it lies within the valence band."]}, {"from_charge": "+2", "to_charge": "+1", "above_valence_edge_in_hse06_ev": 2.5, "below_conduction_edge_in_hse06_ev": -0.12, "notes_on_hse06": ["Here it lies within the conduction band."]}, {"from_charge": "+1", "to_charge": "+2", "above_valence_edge_in_hse06_ev": 0.29, "below_conduction_edge_in_hse06_ev": 2.08}], "states_in_hse06": [{"charge": "+3", "unpaired_electrons": 0, "carriers": "on or beside the defect", "lowest_of_the_charges_tried_at_fermi_levels": "below 1.43 eV", "formation_energy_in_r2scan_ev": -2.17, "correction_included_in_hse06_ev": 1.69, "bonds_of_the_added_Ag": "O at 2.18, O at 2.22, O at 2.43, Sn at 2.87 Å", "new_bonds_between_anions": ["O9–O16 at 1.45 Å"], "other_minima": [{"uncorrected_energy_over_this_in_hse06_ev": 0.3, "unpaired_electrons": 0}, {"uncorrected_energy_over_this_in_hse06_ev": 0.84, "unpaired_electrons": 2, "carriers": "some trapped elsewhere in the film"}], "unpaired_electrons_tried_in_either_method": [0, 2], "starts": {"HSE06": 4, "r²SCAN": 37}, "largest_force_ev_per_angstrom": 0.03, "relaxed_positions_of_atoms_that_moved_over_0.15_angstrom": {"O4": [9.44, 9.65, 8.02], "O6": [8.48, 7.43, 4.73], "O7": [1.83, 2.25, 3.03], "O9": [5.73, 9.66, 1.33], "O10": [2.29, 9.14, 8.37], "O11": [1.36, 0.97, 9.87], "O12": [7.69, 2.83, 9.8], "O13": [6.31, 2.34, 6.89], "O14": [0.49, 9.37, 10.78], "O15": [3.51, 8.29, 10.59], "O16": [6.48, -0.01, 0.91], "O18": [7.07, 0.21, 8.12], "O19": [1.51, 6.28, 9.79], "O20": [2.18, 10.59, 1.99], "O21": [5.98, 8.91, 9.59], "O22": [2.28, 7.53, 5.79], "O23": [11.09, 1.68, 0.8], "O25": [8.39, 2.57, 1.24], "O27": [0.35, 2.57, 6.56], "O29": [0.59, 4.59, 2.42], "O30": [4.81, 6.53, 1.13], "O32": [8.33, 8.04, 1.8], "O34": [0.65, 11.1, 7.4], "O35": [2.13, 5.35, 7.27], "O36": [8.3, 8.32, 10.75], "O37": [3.89, 6.97, 8.31], "O39": [2.68, 3.01, 8.68], "O40": [7.32, 5.25, 0.27], "O41": [5.84, 8.28, 4.11], "O43": [0.73, 5.05, 5.23], "O45": [4.22, 0.35, 8.49], "O47": [-0.2, 3.58, 11.12], "O48": [0.1, 4.23, 8.52], "O50": [8.67, 3.76, 7.37], "O52": [8.45, 10.88, 10.65], "O54": [7.7, 7.66, 7.62], "O55": [9.28, 4.01, 4.6], "O57": [9.85, 1.66, 8.98], "O58": [6.3, 5.41, 3.13], "O60": [9.55, 6.06, 6.77], "O61": [4.12, 4.83, 10.22], "O62": [8.92, 5.41, 2.11], "O64": [0.1, 8.0, 7.93], "O65": [10.26, 9.79, 1.9], "O66": [6.94, 2.83, 3.86], "O69": [10.85, 6.5, 0.21], "Sn72": [-0.23, 5.34, 10.14], "Sn75": [3.85, 4.85, 8.25], "Sn76": [3.29, 1.52, 9.84], "Sn77": [9.53, 2.23, -0.43], "Sn78": [7.44, 4.05, 2.12], "Sn79": [3.07, 6.39, 11.1], "Sn80": [0.69, 2.3, 8.54], "Sn83": [8.11, 1.95, 7.92], "Sn86": [9.41, 8.09, 6.58], "Sn90": [11.45, 9.85, 8.59], "Sn91": [9.52, 8.54, 3.36], "Sn94": [8.44, 9.93, 0.87], "Sn95": [10.36, 4.28, 6.29], "Sn96": [4.24, 9.04, 8.77], "Sn99": [1.91, 7.24, 7.8], "Sn103": [7.78, 9.42, 9.06], "Ag106": [5.88, 7.54, 11.33]}}, {"charge": "+2", "unpaired_electrons": 1, "carriers": "on or beside the defect", "formation_energy_in_r2scan_ev": -1.81, "correction_included_in_hse06_ev": 0.99, "bonds_of_the_added_Ag": "O at 2.06, O at 2.27, O at 2.29, O at 2.34, O at 2.51 Å", "atoms_with_most_spin": [{"atom": "O9", "spin": 0.49, "from_the_added_atom_angstrom": 2.1, "bonds": "Sn at 2.05, Ag at 2.06, Sn at 2.21 Å"}, {"atom": "Ag106", "spin": 0.35}], "other_minima": [{"uncorrected_energy_over_this_in_hse06_ev": 1.01, "unpaired_electrons": 1, "carriers": "some spread over the cell"}], "unpaired_electrons_tried_in_either_method": [1], "starts": {"HSE06": 3, "r²SCAN": 39}, "largest_force_ev_per_angstrom": 0.019, "relaxed_positions_of_atoms_that_moved_over_0.15_angstrom": {"O3": [2.81, 6.23, 3.35], "O4": [9.47, 9.63, 8.09], "O6": [8.48, 7.41, 4.73], "O8": [9.98, 1.28, 3.77], "O9": [4.46, 9.16, 1.8], "O10": [2.32, 9.14, 8.32], "O11": [1.37, 1.0, 9.88], "O12": [7.68, 2.85, 9.79], "O13": [6.31, 2.34, 6.85], "O14": [0.69, 9.41, 10.85], "O15": [3.52, 8.25, 10.54], "O16": [6.52, 0.01, 1.31], "O17": [4.05, 4.01, 3.93], "O18": [7.05, 0.2, 8.08], "O19": [1.51, 6.24, 9.75], "O20": [2.13, 10.62, 2.07], "O21": [5.97, 8.94, 9.66], "O22": [2.3, 7.54, 5.77], "O23": [11.08, 1.69, 0.78], "O25": [8.42, 2.59, 1.23], "O27": [0.32, 2.56, 6.55], "O29": [0.56, 4.61, 2.39], "O30": [4.89, 6.47, 0.98], "O32": [8.25, 8.03, 1.77], "O34": [0.61, 11.08, 7.44], "O35": [2.13, 5.34, 7.23], "O36": [8.25, 8.33, 10.75], "O37": [3.89, 6.94, 8.29], "O39": [2.69, 2.99, 8.64], "O40": [7.33, 5.28, 0.24], "O41": [5.86, 8.36, 4.1], "O42": [4.11, 4.22, 6.4], "O43": [0.73, 5.07, 5.2], "O47": [-0.17, 3.58, 11.1], "O48": [0.09, 4.22, 8.5], "O50": [8.66, 3.76, 7.34], "O52": [8.41, 10.9, 10.64], "O54": [7.69, 7.68, 7.61], "O55": [9.28, 4.06, 4.59], "O56": [1.27, 0.26, 4.64], "O57": [9.84, 1.68, 8.97], "O58": [6.29, 5.44, 3.1], "O59": [2.29, 7.7, 0.99], "O60": [9.56, 6.07, 6.77], "O61": [4.09, 4.77, 10.18], "O62": [8.91, 5.44, 2.1], "O63": [4.64, 6.49, 5.26], "O64": [0.12, 7.98, 7.97], "O65": [10.22, 9.8, 1.87], "O66": [6.96, 2.83, 3.84], "O69": [10.81, 6.5, 0.18], "O70": [5.61, 3.58, 1.36], "Sn71": [4.36, 5.15, 2.32], "Sn72": [-0.25, 5.34, 10.12], "Sn75": [3.84, 4.82, 8.22], "Sn76": [3.3, 1.53, 9.85], "Sn77": [9.53, 2.24, -0.44], "Sn78": [7.46, 4.07, 2.11], "Sn79": [3.07, 6.35, 11.04], "Sn80": [0.68, 2.29, 8.53], "Sn81": [5.72, 10.11, 3.1], "Sn83": [8.08, 1.96, 7.92], "Sn86": [9.43, 8.09, 6.62], "Sn87": [4.02, 8.36, 5.22], "Sn88": [5.52, 3.39, 5.29], "Sn90": [11.51, 9.83, 8.66], "Sn91": [9.42, 8.59, 3.36], "Sn92": [6.62, 6.62, 4.64], "Sn93": [8.05, 1.23, 4.35], "Sn94": [8.4, 9.97, 0.88], "Sn95": [10.36, 4.28, 6.27], "Sn96": [4.26, 9.04, 8.75], "Sn99": [1.92, 7.24, 7.78], "Sn102": [2.74, 9.61, 0.49], "Sn103": [7.76, 9.42, 9.06], "Ag106": [5.5, 8.3, 11.8]}}, {"charge": "+1", "unpaired_electrons": 0, "carriers": "on or beside the defect", "lowest_of_the_charges_tried_at_fermi_levels": "above 1.43 eV", "formation_energy_in_r2scan_ev": -1.18, "correction_included_in_hse06_ev": 0.36, "bonds_of_the_added_Ag": "O at 2.25, O at 2.28, O at 2.30, O at 2.54, Sn at 2.89 Å", "unpaired_electrons_tried_in_either_method": [0, 2], "starts": {"HSE06": 3, "r²SCAN": 20}, "largest_force_ev_per_angstrom": 0.008, "relaxed_positions_of_atoms_that_moved_over_0.15_angstrom": {"O2": [3.85, 10.01, 4.28], "O4": [9.51, 9.64, 8.12], "O6": [8.5, 7.39, 4.73], "O7": [1.72, 2.3, 3.06], "O8": [9.96, 1.27, 3.76], "O9": [4.56, 9.22, 1.72], "O10": [2.35, 9.16, 8.3], "O11": [1.37, 1.02, 9.88], "O12": [7.68, 2.86, 9.78], "O13": [6.3, 2.34, 6.86], "O14": [0.82, 9.43, 10.89], "O15": [3.54, 8.23, 10.53], "O16": [6.63, 0.29, 1.47], "O17": [4.04, 3.98, 3.95], "O18": [7.07, 0.21, 8.07], "O19": [1.53, 6.24, 9.76], "O20": [2.12, 10.62, 2.11], "O21": [6.0, 9.0, 9.68], "O22": [2.3, 7.54, 5.79], "O23": [11.08, 1.67, 0.76], "O25": [8.49, 2.67, 1.23], "O27": [0.31, 2.55, 6.55], "O29": [0.53, 4.61, 2.4], "O30": [4.87, 6.41, 1.01], "O32": [8.26, 8.01, 1.77], "O34": [0.6, 11.08, 7.46], "O35": [2.13, 5.35, 7.24], "O36": [8.32, 8.35, 10.75], "O37": [3.92, 6.95, 8.27], "O38": [6.37, 0.27, 5.0], "O39": [2.69, 3.0, 8.65], "O40": [7.34, 5.29, 0.24], "O41": [5.85, 8.38, 4.15], "O42": [4.12, 4.23, 6.4], "O43": [0.73, 5.08, 5.21], "O47": [-0.18, 3.59, 11.1], "O48": [0.09, 4.22, 8.5], "O50": [8.66, 3.77, 7.33], "O52": [8.39, 10.91, 10.65], "O54": [7.71, 7.7, 7.62], "O55": [9.28, 4.08, 4.59], "O56": [1.23, 0.25, 4.65], "O57": [9.83, 1.69, 8.96], "O58": [6.28, 5.42, 3.13], "O60": [9.58, 6.08, 6.79], "O61": [4.1, 4.79, 10.18], "O62": [8.9, 5.47, 2.12], "O63": [4.63, 6.49, 5.25], "O64": [0.14, 7.98, 8.02], "O65": [10.18, 9.81, 1.85], "O66": [6.97, 2.83, 3.85], "O67": [7.95, 10.14, 3.12], "O68": [4.68, 1.19, 2.87], "Sn72": [-0.23, 5.34, 10.12], "Sn75": [3.85, 4.84, 8.22], "Sn76": [3.31, 1.55, 9.87], "Sn77": [9.53, 2.25, -0.45], "Sn78": [7.46, 4.08, 2.13], "Sn79": [3.08, 6.36, 11.07], "Sn80": [0.69, 2.29, 8.52], "Sn81": [5.65, 10.11, 3.08], "Sn83": [8.07, 1.96, 7.91], "Sn84": [-0.24, 0.66, 5.91], "Sn86": [9.46, 8.1, 6.64], "Sn88": [5.52, 3.38, 5.29], "Sn89": [7.78, 5.57, 7.74], "Sn90": [11.56, 9.84, 8.71], "Sn91": [9.41, 8.59, 3.37], "Sn92": [6.62, 6.63, 4.65], "Sn93": [8.02, 1.19, 4.32], "Sn94": [8.32, 9.98, 0.9], "Sn95": [10.36, 4.29, 6.27], "Sn96": [4.27, 9.06, 8.8], "Sn99": [1.94, 7.25, 7.8], "Sn102": [2.89, 9.6, 0.57], "Sn103": [7.79, 9.45, 9.07], "Ag106": [5.75, 8.06, 11.76]}}, {"charge": "0", "unpaired_electrons": 1, "carriers": "some spread over the cell", "bonds_of_the_added_Ag": "O at 2.25, O at 2.27, O at 2.31, O at 2.56, Sn at 2.88 Å", "atoms_with_most_spin": [{"atom": "Sn74", "spin": 0.03, "from_the_added_atom_angstrom": 3.1, "bonds": "O at 2.02, O at 2.03, O at 2.06, O at 2.08, O at 2.21, O at 2.22 Å"}], "unpaired_electrons_tried_in_either_method": [1], "starts": {"HSE06": 2, "r²SCAN": 27}, "largest_force_ev_per_angstrom": 0.03, "relaxed_positions_of_atoms_that_moved_over_0.15_angstrom": {"O2": [3.85, 10.01, 4.28], "O4": [9.52, 9.65, 8.12], "O6": [8.5, 7.4, 4.73], "O7": [1.72, 2.29, 3.06], "O8": [9.96, 1.27, 3.76], "O9": [4.56, 9.23, 1.72], "O10": [2.35, 9.16, 8.3], "O11": [1.37, 1.02, 9.89], "O12": [7.68, 2.85, 9.77], "O13": [6.3, 2.34, 6.87], "O14": [0.83, 9.42, 10.89], "O15": [3.55, 8.23, 10.53], "O16": [6.63, 0.31, 1.48], "O18": [7.07, 0.2, 8.06], "O19": [1.54, 6.24, 9.75], "O20": [2.12, 10.62, 2.11], "O21": [6.0, 8.99, 9.69], "O22": [2.29, 7.54, 5.79], "O23": [11.09, 1.67, 0.75], "O25": [8.5, 2.66, 1.23], "O27": [0.31, 2.55, 6.54], "O29": [0.53, 4.61, 2.4], "O30": [4.87, 6.41, 1.01], "O32": [8.26, 8.01, 1.76], "O34": [0.61, 11.08, 7.45], "O35": [2.13, 5.35, 7.24], "O36": [8.34, 8.36, 10.74], "O37": [3.92, 6.95, 8.27], "O38": [6.37, 0.27, 5.0], "O39": [2.69, 3.0, 8.65], "O40": [7.34, 5.27, 0.24], "O41": [5.84, 8.38, 4.15], "O42": [4.12, 4.22, 6.41], "O43": [0.73, 5.07, 5.21], "O47": [-0.17, 3.59, 11.1], "O48": [0.1, 4.22, 8.5], "O50": [8.66, 3.77, 7.33], "O52": [8.39, 10.92, 10.64], "O54": [7.72, 7.71, 7.63], "O55": [9.28, 4.07, 4.6], "O56": [1.24, 0.25, 4.65], "O57": [9.84, 1.69, 8.95], "O58": [6.28, 5.42, 3.13], "O59": [2.32, 7.7, 1.02], "O60": [9.58, 6.08, 6.79], "O61": [4.1, 4.79, 10.19], "O62": [8.9, 5.47, 2.12], "O63": [4.63, 6.49, 5.26], "O64": [0.14, 7.98, 8.03], "O65": [10.18, 9.81, 1.85], "O66": [6.97, 2.83, 3.85], "O67": [7.96, 10.14, 3.13], "O68": [4.67, 1.19, 2.88], "O69": [10.83, 6.5, 0.18], "Sn72": [-0.23, 5.34, 10.11], "Sn75": [3.85, 4.84, 8.23], "Sn76": [3.31, 1.55, 9.87], "Sn77": [9.53, 2.25, -0.45], "Sn78": [7.46, 4.08, 2.13], "Sn79": [3.08, 6.36, 11.07], "Sn80": [0.69, 2.28, 8.52], "Sn81": [5.65, 10.11, 3.08], "Sn83": [8.08, 1.96, 7.9], "Sn84": [-0.24, 0.65, 5.91], "Sn86": [9.46, 8.11, 6.64], "Sn88": [5.51, 3.38, 5.29], "Sn89": [7.78, 5.57, 7.74], "Sn90": [11.56, 9.84, 8.71], "Sn91": [9.41, 8.59, 3.37], "Sn92": [6.62, 6.63, 4.65], "Sn93": [8.03, 1.19, 4.31], "Sn94": [8.32, 9.98, 0.89], "Sn95": [10.36, 4.29, 6.27], "Sn96": [4.28, 9.06, 8.8], "Sn99": [1.94, 7.25, 7.8], "Sn100": [3.01, 1.01, 3.99], "Sn102": [2.9, 9.6, 0.58], "Sn103": [7.79, 9.45, 9.07], "Ag106": [5.77, 8.05, 11.78]}}, {"charge": "−1", "unpaired_electrons": 0, "carriers": "some spread over the cell", "bonds_of_the_added_Ag": "O at 2.26, O at 2.26, O at 2.32, O at 2.54, Sn at 2.87 Å", "unpaired_electrons_tried_in_either_method": [0], "starts": {"HSE06": 2, "r²SCAN": 27}, "largest_force_ev_per_angstrom": 0.026, "relaxed_positions_of_atoms_that_moved_over_0.15_angstrom": {"O2": [3.85, 10.01, 4.28], "O4": [9.53, 9.66, 8.12], "O6": [8.5, 7.4, 4.74], "O7": [1.72, 2.29, 3.06], "O8": [9.97, 1.27, 3.76], "O9": [4.57, 9.23, 1.72], "O10": [2.35, 9.15, 8.3], "O11": [1.37, 1.01, 9.89], "O12": [7.68, 2.85, 9.77], "O13": [6.29, 2.34, 6.88], "O14": [0.83, 9.42, 10.89], "O15": [3.55, 8.23, 10.53], "O16": [6.63, 0.33, 1.49], "O18": [7.07, 0.19, 8.06], "O19": [1.54, 6.23, 9.75], "O20": [2.13, 10.62, 2.11], "O21": [6.0, 8.99, 9.7], "O22": [2.28, 7.54, 5.79], "O23": [11.1, 1.66, 0.74], "O25": [8.51, 2.66, 1.23], "O27": [0.32, 2.55, 6.54], "O29": [0.53, 4.6, 2.4], "O30": [4.87, 6.41, 1.01], "O32": [8.26, 8.01, 1.76], "O34": [0.63, 11.08, 7.45], "O35": [2.13, 5.35, 7.24], "O36": [8.37, 8.36, 10.74], "O37": [3.92, 6.95, 8.27], "O38": [6.37, 0.28, 5.01], "O39": [2.69, 2.99, 8.65], "O40": [7.34, 5.25, 0.25], "O41": [5.84, 8.38, 4.15], "O42": [4.11, 4.21, 6.41], "O43": [0.72, 5.07, 5.21], "O47": [-0.17, 3.58, 11.1], "O48": [0.1, 4.22, 8.5], "O50": [8.66, 3.77, 7.33], "O52": [8.38, 10.93, 10.63], "O54": [7.73, 7.72, 7.64], "O55": [9.28, 4.06, 4.6], "O56": [1.24, 0.24, 4.65], "O57": [9.84, 1.69, 8.94], "O58": [6.27, 5.42, 3.13], "O59": [2.32, 7.69, 1.02], "O60": [9.58, 6.08, 6.78], "O61": [4.09, 4.78, 10.19], "O62": [8.89, 5.47, 2.13], "O63": [4.62, 6.48, 5.27], "O64": [0.14, 7.97, 8.04], "O65": [10.18, 9.81, 1.84], "O66": [6.96, 2.84, 3.84], "O67": [7.96, 10.14, 3.14], "O68": [4.66, 1.19, 2.88], "O69": [10.83, 6.5, 0.18], "Sn72": [-0.23, 5.34, 10.11], "Sn75": [3.85, 4.84, 8.23], "Sn76": [3.31, 1.54, 9.88], "Sn77": [9.54, 2.24, -0.46], "Sn78": [7.46, 4.07, 2.12], "Sn79": [3.08, 6.36, 11.07], "Sn80": [0.69, 2.28, 8.52], "Sn81": [5.65, 10.11, 3.08], "Sn82": [1.5, 3.19, 1.22], "Sn83": [8.08, 1.95, 7.9], "Sn86": [9.46, 8.11, 6.64], "Sn88": [5.51, 3.37, 5.3], "Sn89": [7.78, 5.57, 7.74], "Sn90": [11.56, 9.84, 8.71], "Sn91": [9.41, 8.59, 3.36], "Sn92": [6.62, 6.63, 4.65], "Sn93": [8.03, 1.2, 4.3], "Sn94": [8.32, 9.98, 0.88], "Sn95": [10.36, 4.28, 6.27], "Sn96": [4.28, 9.05, 8.81], "Sn99": [1.94, 7.24, 7.8], "Sn100": [3.01, 1.01, 4.0], "Sn102": [2.9, 9.6, 0.58], "Sn103": [7.8, 9.44, 9.07], "Ag106": [5.78, 8.04, 11.8]}}]}